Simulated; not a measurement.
{"material": "amorphous Ti₀.₇Sc₀.₃O₁.₅₉N₀.₁₈ on monolayer MoS₂", "family": "amorphous insulators on monolayer channels", "design": {"channel": "MoS2", "host": "Ti", "guest": "Sc", "share": 0.3, "nitrogen": 0.1}, "what": "one cell of amorphous Ti₀.₇Sc₀.₃O₁.₅₉N₀.₁₈", "formula": "Sc11Ti26N7O58", "method": "Quenched from the melt with the learned potential PET-MAD, which also gave the vibrations, and relaxed with its cell in r²SCAN (our DFT code). The gap with vibrations is from one snapshot, so its difference from the gap at rest is noisy. A gap is at Γ. It passes over one filled level for every 20 anions, and up to as many empty ones that are spread over fewer than ten atoms. The number of empty levels that are passed over is 0 in r²SCAN, 0 in HSE06, and in dielectric-dependent PBE0 0 at rest and 3 in the snapshot. So those four gaps may not all end on the same level. With no empty level passed over in each, and the same filled ones, the gaps would be 2.88, 3.95, 4.15 and 3.85 eV. Our DFT code is version 0.2.0, and VASP is version 6.6.1, in our patched build r10. PET-MAD gives forces in two ways, as the gradient of its energy and by a quicker direct prediction, which needn't agree with it. This cell was quenched with the gradient, and the glasses in the method's own check against measurements with the direct forces. The optical permittivity is from r²SCAN in VASP.", "check_against_measurements": {"summary": "This method failed its check, against 20 barriers for holes by photoemission on MoS₂ and WS₂ of one or more layers. A change of insulator was 1.31 eV off (root mean square), where 0.5 was allowed and predicting no change gives 1.28. The values were 1.0 eV off, and the worst, one each of TiO₂ and ZnO, 2.5 eV. Three changes of channel on silica were 0.95 eV off, against 0.57. Six conduction edges by internal photoemission were from 0.4 eV too low to 1.4 eV too high. These figures are from before hydrogen was tethered to the anions in the melt. The channel's gap, which the barrier for electrons subtracts, is unchecked, as are the density, the permittivity and the bonds.", "properties": {}}, "caveats": ["By our own rule, a cell is partly crystallised if its cations' strongest Bragg peak is over half a perfect crystal's. Glassy ones have 0.15 to 0.4 of it, and some lie between.", "The hybrid's gaps of these glasses can miss those of real films by about 2 eV either way. Silica's is 9.9 eV against a measured 8.9 (Afanas'ev and Stesmans, 2000)."], "quench_ps": 14.7, "partly_crystallised": false, "density_g_cm3": 3.725, "optical_permittivity_zz": 5.334, "gap_ev": {"r2scan": 2.884, "hse06": 3.947, "dielectric_dependent_pbe0": 4.153, "dielectric_dependent_pbe0_with_vibrations": 4.108}, "cations": {"Sc": {"anions_around": 6.455, "median_bond_angstrom": 2.164}, "Ti": {"anions_around": 5.577, "median_bond_angstrom": 1.95}}, "largest_force_left_ev_angstrom": 0.061, "structure_from_learned_potential": {"lattice_angstrom": [[10.738, 0.0, 0.0], [0.0, 10.738, 0.0], [0.0, 0.0, 10.738]], "sites_fractional": [["O", 0.816, 0.2678, 0.7097], ["O", 0.7792, 0.2767, 0.4642], ["Ti", 0.1621, 0.404, 0.378], ["N", 0.3064, 0.3468, 0.4504], ["Ti", 0.5131, 0.724, 0.9427], ["O", 0.3209, 0.7875, 0.7481], ["N", 0.785, 0.4836, 0.1033], ["O", 0.029, 0.1659, 0.0757], ["O", 0.2233, 0.4438, 0.2095], ["Ti", 0.4479, 0.2021, 0.0835], ["Sc", 0.0611, 0.9716, 0.4911], ["Sc", 0.9281, 0.334, 0.1318], ["O", 0.371, 0.068, 0.725], ["O", 0.3488, 0.8801, 0.2779], ["Sc", 0.5537, 0.0386, 0.7976], ["O", 0.1941, 0.0656, 0.3762], ["O", 0.8902, 0.7714, 0.3322], ["Sc", 0.7973, 0.9337, 0.2605], ["Ti", 0.8883, 0.7617, 0.694], ["O", 0.8546, 0.8334, 0.842], ["O", 0.9036, 0.9139, 0.5999], ["O", 0.4682, 0.1025, 0.9598], ["Ti", 0.4523, 0.4346, 0.4239], ["O", 0.3598, 0.3593, 0.0445], ["Ti", 0.3523, 0.0506, 0.3037], ["O", 0.6014, 0.8807, 0.9181], ["Ti", 0.3972, 0.4889, 0.1766], ["Ti", 0.1979, 0.3004, 0.0822], ["O", 0.173, 0.5754, 0.4237], ["O", 0.6663, 0.8315, 0.3903], ["O", 0.2184, 0.2583, 0.6775], ["O", 0.9229, 0.6303, 0.5233], ["N", 0.9859, 0.0807, 0.8096], ["O", 0.2637, 0.5185, 0.734], ["Ti", 0.9037, 0.1067, 0.9574], ["Sc", 0.9, 0.4438, 0.616], ["O", 0.5215, 0.9036, 0.6585], ["Sc", 0.6105, 0.9732, 0.4956], ["Ti", 0.7061, 0.262, 0.8824], ["Ti", 0.7554, 0.8388, 0.9796], ["Ti", 0.1752, 0.3769, 0.7886], ["O", 0.8555, 0.5885, 0.7558], ["Ti", 0.0884, 0.5895, 0.0948], ["N", 0.2739, 0.1528, 0.1616], ["O", 0.1807, 0.9634, 0.6404], ["Ti", 0.7601, 0.7048, 0.444], ["Ti", 0.1016, 0.0825, 0.2164], ["Ti", 0.2929, 0.7315, 0.3582], ["Ti", 0.8719, 0.0859, 0.6774], ["O", 0.0648, 0.2794, 0.2732], ["O", 0.0163, 0.4151, 0.7628], ["O", 0.3973, 0.8158, 0.0311], ["O", 0.9709, 0.1381, 0.5471], ["O", 0.7322, 0.5825, 0.3347], ["O", 0.9586, 0.0472, 0.324], ["O", 0.3967, 0.5926, 0.3277], ["O", 0.8215, 0.2476, 0.2484], ["O", 0.1995, 0.2512, 0.9096], ["N", 0.0691, 0.4367, 0.0196], ["O", 0.4928, 0.5829, 0.0607], ["O", 0.707, 0.4522, 0.6066], ["O", 0.2103, 0.6955, 0.1911], ["Ti", 0.2375, 0.8284, 0.0768], ["Sc", 0.6471, 0.2371, 0.3156], ["O", 0.5389, 0.2831, 0.4848], ["Ti", 0.9272, 0.2285, 0.3957], ["O", 0.6777, 0.6644, 0.9396], ["O", 0.0562, 0.7356, 0.7132], ["Ti", 0.1686, 0.7965, 0.8193], ["O", 0.7389, 0.7748, 0.1447], ["O", 0.5533, 0.2431, 0.7333], ["O", 0.7359, 0.0906, 0.8651], ["O", 0.6964, 0.0595, 0.353], ["O", 0.7209, 0.7269, 0.6162], ["O", 0.5011, 0.1262, 0.2346], ["O", 0.991, 0.5631, 0.251], ["O", 0.4879, 0.6381, 0.7943], ["O", 0.1743, 0.6996, 0.964], ["O", 0.6914, 0.4436, 0.8646], ["O", 0.0104, 0.3756, 0.4737], ["Sc", 0.6636, 0.5848, 0.7293], ["Ti", 0.029, 0.6671, 0.3959], ["O", 0.1201, 0.9313, 0.153], ["O", 0.1264, 0.8061, 0.4114], ["O", 0.4185, 0.042, 0.4803], ["N", 0.5104, 0.3918, 0.254], ["Ti", 0.8268, 0.6303, 0.1912], ["O", 0.3494, 0.759, 0.5208], ["Ti", 0.3698, 0.6274, 0.6638], ["Sc", 0.386, 0.2135, 0.5944], ["Ti", 0.6724, 0.2807, 0.6102], ["Sc", 0.1841, 0.0915, 0.7968], ["N", 0.855, 0.2802, 0.9596], ["O", 0.6042, 0.2985, 0.0289], ["O", 0.4762, 0.5387, 0.5694], ["O", 0.9409, 0.6543, 0.0357], ["Sc", 0.8975, 0.4907, 0.9131], ["O", 0.1882, 0.9346, 0.9151], ["O", 0.6949, 0.0813, 0.6211], ["Ti", 0.3565, 0.9196, 0.6198], ["Ti", 0.635, 0.4755, 0.0278], ["O", 0.8309, 0.9764, 0.0669]]}, "structure_after_r2scan": {"lattice_angstrom": [[11.009, -0.064, 0.2], [-0.064, 10.541, 0.078], [0.2, 0.078, 10.627]], "sites_fractional": [["O", 0.8062, 0.2698, 0.715], ["O", 0.7854, 0.2829, 0.4664], ["Ti", 0.1664, 0.399, 0.3776], ["N", 0.3149, 0.3481, 0.4406], ["Ti", 0.5125, 0.7287, 0.9373], ["O", 0.317, 0.7849, 0.7479], ["N", 0.7837, 0.4818, 0.1079], ["O", 0.0382, 0.1676, 0.0764], ["O", 0.2242, 0.4428, 0.2046], ["Ti", 0.4489, 0.2028, 0.084], ["Sc", 0.0579, 0.9703, 0.4994], ["Sc", 0.9372, 0.3409, 0.1416], ["O", 0.3644, 0.0661, 0.7247], ["O", 0.3446, 0.8831, 0.2811], ["Sc", 0.5516, 0.0436, 0.7892], ["O", 0.1898, 0.0667, 0.382], ["O", 0.8923, 0.7664, 0.3301], ["Sc", 0.8022, 0.9339, 0.2631], ["Ti", 0.8857, 0.7555, 0.7], ["O", 0.8548, 0.8366, 0.846], ["O", 0.9032, 0.9105, 0.6062], ["O", 0.4712, 0.1122, 0.9521], ["Ti", 0.4587, 0.4397, 0.4134], ["O", 0.3664, 0.3583, 0.0403], ["Ti", 0.3479, 0.0539, 0.3068], ["O", 0.5961, 0.8918, 0.9176], ["Ti", 0.3937, 0.4975, 0.1702], ["Ti", 0.2032, 0.3016, 0.0767], ["O", 0.1696, 0.5728, 0.4172], ["O", 0.6778, 0.8326, 0.3982], ["O", 0.2161, 0.2572, 0.6684], ["O", 0.9202, 0.624, 0.5257], ["N", 0.9855, 0.0826, 0.8106], ["O", 0.2678, 0.5181, 0.7258], ["Ti", 0.9153, 0.1084, 0.9675], ["Sc", 0.8964, 0.4341, 0.6195], ["O", 0.5152, 0.9011, 0.6561], ["Sc", 0.608, 0.9757, 0.4931], ["Ti", 0.7211, 0.2601, 0.8946], ["Ti", 0.7457, 0.8485, 0.9765], ["Ti", 0.1728, 0.3792, 0.7786], ["O", 0.8497, 0.5794, 0.7641], ["Ti", 0.0925, 0.593, 0.0924], ["N", 0.2738, 0.1514, 0.1601], ["O", 0.1746, 0.9506, 0.6517], ["Ti", 0.7634, 0.6982, 0.4507], ["Ti", 0.1037, 0.08, 0.2213], ["Ti", 0.2837, 0.7314, 0.3562], ["Ti", 0.8643, 0.0814, 0.6917], ["O", 0.0681, 0.2767, 0.2761], ["O", 0.0166, 0.4154, 0.7604], ["O", 0.3913, 0.8163, 0.0229], ["O", 0.965, 0.1372, 0.5552], ["O", 0.7324, 0.5792, 0.3404], ["O", 0.9597, 0.0429, 0.3325], ["O", 0.3917, 0.5945, 0.3222], ["O", 0.8323, 0.2407, 0.2499], ["O", 0.204, 0.2559, 0.9036], ["N", 0.0768, 0.4386, 0.0171], ["O", 0.4939, 0.583, 0.0522], ["O", 0.7038, 0.4533, 0.6123], ["O", 0.2116, 0.6958, 0.1856], ["Ti", 0.233, 0.8345, 0.0618], ["Sc", 0.6526, 0.2397, 0.2974], ["O", 0.5477, 0.2894, 0.4693], ["Ti", 0.9298, 0.2253, 0.4025], ["O", 0.6761, 0.6787, 0.934], ["O", 0.0499, 0.7255, 0.716], ["Ti", 0.1621, 0.8057, 0.8035], ["O", 0.7428, 0.7753, 0.144], ["O", 0.5354, 0.2406, 0.7124], ["O", 0.7427, 0.0874, 0.8636], ["O", 0.692, 0.0628, 0.3449], ["O", 0.7249, 0.7231, 0.626], ["O", 0.4939, 0.129, 0.2392], ["O", 0.9893, 0.5557, 0.2489], ["O", 0.49, 0.643, 0.7887], ["O", 0.1682, 0.7064, 0.9564], ["O", 0.6682, 0.4327, 0.8826], ["O", 0.0151, 0.3726, 0.4776], ["Sc", 0.6636, 0.5792, 0.7454], ["Ti", 0.0253, 0.6619, 0.3941], ["O", 0.118, 0.9278, 0.1571], ["O", 0.121, 0.8036, 0.4136], ["O", 0.4155, 0.044, 0.4811], ["N", 0.519, 0.4072, 0.2344], ["Ti", 0.8306, 0.632, 0.1897], ["O", 0.3446, 0.7576, 0.5177], ["Ti", 0.3763, 0.63, 0.6583], ["Sc", 0.3891, 0.2174, 0.5889], ["Ti", 0.6678, 0.2826, 0.6046], ["Sc", 0.183, 0.0952, 0.7937], ["N", 0.8639, 0.2841, 0.9652], ["O", 0.6231, 0.2746, 0.0596], ["O", 0.4778, 0.5404, 0.5578], ["O", 0.9444, 0.6524, 0.0369], ["Sc", 0.9054, 0.4938, 0.9193], ["O", 0.1863, 0.9405, 0.9137], ["O", 0.6901, 0.0787, 0.6232], ["Ti", 0.3557, 0.9213, 0.6213], ["Ti", 0.6292, 0.4576, 0.0583], ["O", 0.8321, 0.9816, 0.0708]]}, "run_times": ["r²SCAN and HSE06 on the channel in our DFT code, 2 runs (3 to 12 atoms): 8 to 30 s each on 16 vCPUs (AMD EPYC, Intel Xeon).", "melt and quench of the film with PET-MAD, 16 runs (130 atoms): 1,699 to 2,487 s each on 4 vCPUs (AMD EPYC).", "relaxation of the sheet on the film with PET-MAD and D3, 16 runs (166 atoms): 475 to 849 s each on 4 vCPUs (AMD EPYC).", "r²SCAN+rVV10 relaxation of the stack in our DFT code, 16 runs (166 atoms): 68 to 219 s each on 16 vCPUs (AMD EPYC, Intel Xeon).", "melt, quench and vibrations of the glass with PET-MAD, on its energy's gradient, 6 runs (102 atoms): 2,714 to 4,070 s each on 4 vCPUs (AMD EPYC).", "r²SCAN relaxation of the glass in our DFT code, 6 runs (102 atoms): 186 to 456 s each on 16 vCPUs (AMD EPYC, Intel Xeon).", "levels of the glass in our DFT code, once with HSE06 and twice with dielectric-dependent PBE0, 6 runs (102 atoms): 297 to 1,147 s each on 16 vCPUs (AMD EPYC, Intel Xeon)."]}